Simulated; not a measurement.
{"formula": "Ca4Mg3Zn2", "space_group": "C2/m", "property": "Bader charges", "method": {"name": "r²SCAN, with Bader's analysis of the density", "program": "our DFT code", "known_error": "In our tests on over 100 crystals, our DFT code's and VASP's mean charges of an element differed by 0.01 e in the median, and by about 0.3 e at most, in perchlorates, where our DFT code's match a calculation with all the electrons."}, "notes": ["Sites are numbered by element in the order of the structure's list, and are given only where an element's atoms differ by 0.05 e or more.", "A Bader charge is not an oxidation state: in a salt it's usually smaller, and in an alloy it also counts how the atoms share the space.", "Our own script averages the atoms' charges, and gives any maximum of the density on a bond between two like atoms of a non-metal or metalloid to those atoms.", "Electrons between the atoms, as in an electride, count as an atom's unless the density has a maximum there."], "values": {"mean_charges_e": {"Ca": 1.2, "Mg": 0.13, "Zn": -2.59}, "charges_of_unlike_sites_e": {"Ca1": 1.22, "Ca2": 1.17, "Mg1": 0.79, "Mg2": -0.21}, "mean_basin_volumes_Å3": {"Ca": 19.7, "Mg": 28.2, "Zn": 46.8}}, "structure": {"cell": {"a": 16.181, "b": 4.445, "c": 7.496, "beta": 107.56}, "sites": [["Ca", "4i", 0.2306, 0, 0.1911], ["Ca", "4i", 0.4203, 0, 0.6462], ["Mg", "2a", 0, 0, 0], ["Mg", "4i", 0.0932, 0, 0.7037], ["Zn", "4i", 0.3963, 0, 0.0497]], "relaxed_in": "r²SCAN", "starting_structure": "a calculated one from the Alexandria database"}, "ground_state": {"method": "r²SCAN", "program": "our DFT code", "energy_above_hull_meV_per_atom": 58, "magnetic_order": "none"}, "run_times": {"this_property": ["Our DFT code, r²SCAN single point with Bader charges (9 atoms, 392 k-points): 14 s on 16 vCPUs (AMD EPYC)."]}}